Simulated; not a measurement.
{"molecule": "LuH2", "what": "The cross section and rate for the ionisation of lutetium dihydride by electrons, with its polarisability, in the gas", "formula": "H2Lu", "about": "Each species is calculated as one molecule in vacuum, in its lowest form found. Molecules are chosen to fill series, and some have never been made.", "series": ["The ions of MH2, in the gas", "The ions of LuX2, in the gas", "The ions of LuHₙ, in the gas"], "method": {"structure": "The lowest form found of the neutral, a doublet, from starts that the learned potential OrbMol-v2 proposed. It was relaxed in ωB97X-D3(BJ), in PySCF.", "cross_section": "The binary-encounter-Bethe (BEB) model of Kim and Rudd (Phys. Rev. A 50, 3954), a formula with no fitted constant, on the binding and kinetic energies of Hartree–Fock orbitals from PySCF 2.15.1. Those are in def2-TZVP. The level with the largest share (99%) of the orbital that ωB97X-D3(BJ)'s ion lacks is moved to ωB97M-V's vertical ionisation energy, as is any that lies above that, and the others keep Hartree–Fock's energies, which are often too deep. The rates depend strongly on those levels, so they're rougher than the peak. It's the total over all the ions that a collision gives, but leaves out excitation followed by autoionisation. Orbitals of like energies are listed together. Atoms beyond Ne have that basis uncontracted, and SBKJC core potentials, after Huo and Kim (Chem. Phys. Lett. 319, 576). Ionisation from those cores is left out. Lu has def2's core potential.", "on_G₀W₀'s_levels": "The same sum, on ωB97X-D3(BJ)'s orbitals in that basis, with their binding energies from PySCF's G₀W₀ (density-fitted, by analytic continuation), and with no level moved. Each estimates a band of the photoelectron spectrum, without spin–orbit coupling, though beyond about 20 eV a real band often breaks up into satellites. Levels that DFT puts deeper than 40 eV only keep DFT's energies, and are marked so. A level's make-up is Löwdin's, in the free atoms' orbitals. Each spin has levels of its own, which only roughly stand for the ion's multiplets.", "dipole_and_polarisability": "ωB97M-V without its VV10 term, in PySCF, with all electrons in x2c-TZVPPall and diffuse functions. The polarisability is the electronic part alone, from the dipole in small static fields."}, "checks_against_measurements": ["On 1 measured peak cross section of a transition metal's compound, BEB on Hartree–Fock's levels is off by 0.30 Å² (2.0%), but that is too few to judge. BEB on G₀W₀'s levels is off by 9.7%.", "The rates, and the cross sections away from the peak, aren't checked.", "On 23 measured first photoelectron bands of transition metals' compounds (mostly closed shells), G₀W₀ is off by a mean of 0.25 eV (2.6%) and at most 0.7 eV, which passes the limit of 5% that was set beforehand. Their deeper levels aren't checked.", "On 16 measured polarisabilities (of hydrides, halides, three metallocenes and OsO4), ωB97M-V is off by a mean of 0.31 Å³ (3.6%), which passes the limit of 6% that was set beforehand, as do its trends. It had no case like this one, so this counts as unchecked."], "vertical_ionisation_energy_eV": {"ωB97M-V": 6.46, "PBE0-D3(BJ)": 6.57, "r²SCAN-D4": 6.62, "B2GP-PLYP-D3(BJ)": 6.47, "CCSD(T)": 6.41}, "Hartree–Fock_orbitals_[binding_eV,kinetic_eV,electrons]": [[6.5, 22.2, 1, "moved to the ionisation energy"], [10.0, 24.2, 1], [10.4, 24.4, 1], [11.1, 19.6, 1], [11.5, 19.7, 1], [24.8, 851.8, 14], [39.5, 100.1, 6], [75.1, 104.0, 2], [181.6, 688.7, 10], [369.0, 289.8, 6], [554.4, 230.6, 2]], "BEB_cross_section_Å²": {"8 eV": 0.367, "10 eV": 0.808, "12 eV": 1.52, "15 eV": 2.7, "20 eV": 4.06, "30 eV": 5.38, "50 eV": 6.08, "70 eV": 6.05, "100 eV": 5.69, "200 eV": 4.49, "500 eV": 2.87, "1000 eV": 1.91}, "its_peak": {"eV": 57, "Å²": 6.11}, "BEB_rate_coefficient_for_Maxwellian_electrons_m³_per_s": {"kT = 2 eV": {"value": 1e-15, "with_the_methods'_highest_and_lowest_ionisation_energies": [9.2e-16, 1.1e-15]}, "kT = 3 eV": {"value": 4.6e-15, "with_the_methods'_highest_and_lowest_ionisation_energies": [4.3e-15, 4.7e-15]}, "kT = 5 eV": {"value": 1.8e-14, "with_the_methods'_highest_and_lowest_ionisation_energies": [1.8e-14, 1.9e-14]}, "kT = 10 eV": {"value": 6.4e-14, "with_the_methods'_highest_and_lowest_ionisation_energies": [6.2e-14, 6.4e-14]}}, "on_G₀W₀'s_levels": {"G₀W₀_levels_[binding_eV,kinetic_eV,electrons,make-up]": [[6.6, 31.8, 1, "46% Lu 6s, 32% Lu 5d"], [9.4, 27.8, 1, "74% H 1s, 20% Lu 5d"], [9.7, 28.0, 1, "74% H 1s, 21% Lu 5d"], [10.5, 22.6, 1, "57% H 1s, 32% Lu 6s"], [10.8, 23.3, 1, "57% H 1s, 33% Lu 6s"], [16.7, 852.6, 10, "100% Lu 4f"], [16.9, 852.8, 4, "100% Lu 4f"], [36.6, 102.2, 5, "99% Lu 5p"], [37.1, 101.9, 1, "100% Lu 5p"], [67.7, 107.7, 2, "99% Lu 5s", "DFT's"], [157.4, 696.5, 10, "100% Lu 4d", "DFT's"], [334.1, 287.2, 6, "100% Lu 4p", "DFT's"], [514.0, 231.0, 2, "100% Lu 4s", "DFT's"]], "BEB_cross_section_Å²": {"8 eV": 0.241, "10 eV": 0.654, "12 eV": 1.44, "15 eV": 2.59, "20 eV": 3.98, "30 eV": 5.46, "50 eV": 6.36, "70 eV": 6.44, "100 eV": 6.17, "200 eV": 5.05, "500 eV": 3.38, "1000 eV": 2.31}, "its_peak": {"eV": 63, "Å²": 6.46}, "BEB_rate_coefficient_for_Maxwellian_electrons_m³_per_s": {"kT = 2 eV": 8.4e-16, "kT = 3 eV": 4.1e-15, "kT = 5 eV": 1.8e-14, "kT = 10 eV": 6.4e-14}, "agreement": "Its first level, at 6.64 eV, is 3% above ωB97M-V's vertical ionisation energy without its spin–orbit shift. Its peak is 6% above that on Hartree–Fock's levels, and its rate at kT = 3 eV is 10% below theirs."}, "in_ωB97M-V": {"dipole_moment_D": 2.27, "mean_polarisability_Å³": 12.6}, "atoms_in_ωB97X-D3(BJ)_Å": "Lu 0.000 0.000 0.000; H 1.854 0.038 0.533; H -0.658 1.377 -1.181", "run_times": ["ωB97X-D3(BJ) relaxations of a neutral species, with its vibrations, and its single points in four functionals and with spin–orbit coupling, and its ions at that structure, its Hartree–Fock orbitals and its dipole in small fields, in PySCF (3 atoms): 201 s on 4 vCPUs (AMD EPYC).", "ωB97X-D3(BJ) single points of a neutral and its cation, with the neutral's Hartree–Fock orbitals and G0W0 levels, in PySCF (3 atoms): 41 s on 4 vCPUs (AMD EPYC)."]}